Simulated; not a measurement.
{"formula": "CsZnO", "space_group": "Immm", "property": "electric field gradients and quadrupole couplings", "method": {"name": "r²SCAN+rVV10", "program": "dft", "known_error": "In our tests on 74 crystals, 83 quadrupole couplings of various elements lay typically 10% from the measured ones, and within 25% four times in five, though small ones can be far off."}, "notes": ["The gradients are for atoms at rest. Vzz is the tensor's principal value of largest size. A coupling is the size of eQVzz/h, for the isotope's tabulated quadrupole moment Q (Stone, IAEA, INDC(NDS)-0833, 2021).", "The remaining notes are on the crystal's structure and ground state.", "The gap of an oxide of Zn, Cd, In or tetravalent Sn in r²SCAN+rVV10 is often half the real one."], "caution": "Some of these results are doubtful; see the notes after them.", "values": {"sites": {"Cs": {"Vzz_1e21_V_per_m2": -9.97, "asymmetry": 0.11, "isotope": "133Cs", "quadrupole_coupling_size_MHz": 0.827, "highest_NQR_line_MHz": 0.177}, "Zn": {"Vzz_1e21_V_per_m2": 18.0, "asymmetry": 0.35, "Vzz_axis": "along b", "isotope": "67Zn", "quadrupole_coupling_size_MHz": 53.2, "highest_NQR_line_MHz": 15.6}, "O": {"Vzz_1e21_V_per_m2": -1.93, "asymmetry": 0.86, "isotope": "17O", "quadrupole_coupling_size_MHz": 1.19, "highest_NQR_line_MHz": 0.323}}}, "structure": {"cell": {"a": 4.98, "b": 5.81, "c": 11.146}, "sites": [["Cs", "4i", 0, 0, 0.2992], ["Zn", "4e", 0.236, 0, 0], ["O", "4j", 0.5, 0, 0.128]], "relaxed_in": "r²SCAN+rVV10", "starting_structure": "a guess, made by putting other elements into another crystal's structure, and relaxing or resizing it with learned potentials"}, "ground_state": {"method": "r²SCAN+rVV10", "program": "dft", "energy_above_hull_meV_per_atom": 33, "magnetic_order": "none"}, "notes_on_the_results": {"notes": ["Where the asymmetry is near 1, Vzz's sign and axis say little."]}, "run_times": {"this_property": ["r²SCAN+rVV10 single point with electric field gradients (6 atoms, 240 k-points): 13 s on 4 vCPUs (AMD EPYC)."]}}